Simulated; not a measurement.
{"step": "SiHF2* → SiF2* + H*", "face": "NiSi₂(111)", "about": "Part of a network of reactions for the thermal atomic layer deposition of NiSi2 on itself. The slab was cut from the crystal at rev-vdW-DF2's lattice (a = 5.437 Å), and is 10.9 Å thick, with its lowest 50% of atoms held and Si outermost. In rev-vdW-DF2 it had the lowest surface energy of 18 endings of 9 low-index faces that aren't polar, each in its smallest cell, at chemical potentials midway between those of the film's equilibria with its two neighbouring solids. In rev-vdW-DF2's tests of this slab with Cl, CO and an adatom, a finer k-mesh than the energies' moved an energy of adsorption by up to 0.02 eV (2.5%), a wider cell (where the site was the same) by 0.009 eV (1.1%), and more held layers by 0.01 eV (1.2%), where the percentages are of those energies' mean size.", "method": "Plane-wave PAW DFT in our DFT code. rev-vdW-DF2 made the structures and vibrations, from starts that learned potentials proposed, and r²SCAN+rVV10, optB88-vdW and RPBE are single points on those structures. optB88-vdW is close kin to rev-vdW-DF2, so their agreement shows little, and RPBE has no dispersion, so it binds large fragments too weakly. A star marks what is adsorbed. Each fragment is alone in its cell on a clean face, where a film that grows is crowded and rough. Energies are electronic, with no zero-point energy unless they say so. The slab is Ni36Si72, with its lowest 54 atoms held, in a cell of 1.15 nm² by 27.5 Å, with a dipole correction. Its k-mesh is 2×2 shifted for structures and 3×3 shifted for energies, which are extrapolated from a Gaussian smearing of 0.2 eV. Each energy had a search for lower electronic states. rev-vdW-DF2's also tested for a magnet, and the other methods have spin only where it found one. Wavenumbers are with the slab held still, so by the reduced mass the stretch of a bond to one of its atoms is too low, by up to about half where that atom is much the lighter. Reactants and products are each at their lowest found, and apart, from runs that aren't among those timed here. Atoms count as bonded within 1.22 times the sum of their covalent radii plus 0.1 Å, and hollows of different stacking aren't told apart.", "search": "The learned potential PET-MAD began 18 scans and 40 guesses with the bonds half made, and refined the lowest, which it also tried at 24 other places. Another learned potential climbed from 32 copies of the lowest tops. DFT tried 2 of the lowest paths, and a lower one may exist. Moves between sites and conformers are taken to be faster than the step. One calculator jumped between all these structures, which is the likely cause of any warning on its trajectory's energy.", "known_errors": ["Against 15 barriers of small molecules on Ru, Rh, Ir and NiAl, derived from measurements (three are those of functionals that match molecular beams, one of them RPBE), the mean absolute error was 0.41 eV (46% of the mean size) in rev-vdW-DF2, 0.50 (55%) in r²SCAN+rVV10, 0.35 (39%) in optB88-vdW and 0.16 (18%) in RPBE. On average rev-vdW-DF2 put the 7 from the gas 0.56 eV (77%) too low, the 5 splittings on the surface 0.29 eV (31%) too low and the 3 recombinations 0.28 eV (22%) too high. In rev-vdW-DF2, 29 differences between them of over 0.2 eV (0.87 on average) were 58% off, and 86% had the right sign. So rev-vdW-DF2 missed our pass mark (0.2 eV and 25%, with differences under 50% off and 85% right in sign). RPBE met it. Trends between faces are barely tested. No measured case had a halogen, a precursor or a large ligand, or was on Mo or a silicide.", "A random 162 steps were searched again on PET-MAD alone, about three times as hard and from another seed. In rev-vdW-DF2 its top was over 0.1 eV lower (about 14% of a typical barrier) in 24, and that much higher in 11. Only 10 of the lower ones were converged saddles that lead to the products, and those were at most 0.5 eV lower.", "As a test of the program alone, VASP made r²SCAN+rVV10 single points on the same structures for 1099 steps of smaller fragments without spin. Its barriers differed from our DFT code's by a mean 0.004 eV (0.6% of their mean size), and by at most 0.03."], "outcome": "The top is a saddle that was converged on DFT's forces, with a negative curvature along its mode. DFT relaxations from its two sides gave the structures before and after it. Those could stop at 0.05 eV/Å, so either may be a shelf and no true minimum.", "top_above_the_reactants_eV": {"rev-vdW-DF2": 0.87, "r²SCAN+rVV10": 0.91, "optB88-vdW": 0.94, "RPBE": 0.93, "range": "0.07 eV, 8% of their mean size (0.07 eV without RPBE)"}, "reaction_energy_eV": {"rev-vdW-DF2": 0.22, "r²SCAN+rVV10": 0.22, "optB88-vdW": 0.24, "RPBE": 0.23, "range": "0.02 eV, 9% of their mean size (0.02 eV without RPBE)", "signs": "agree"}, "rates": {"about": "By transition-state theory, at kT/h over the highest in free energy of the top and the two sides, with no tunnelling, diffusion or count of equivalent paths. Where two fragments meet, a constant is per site, and is to be multiplied by both coverages. The adsorbate's atoms vibrate harmonically on a rigid slab, with imaginary modes and those under 50 cm⁻¹ raised to that, which understates the entropy of what is loosely bound.", "°C": [200, 300, 400], "forward": {"rev-vdW-DF2_zero_point_change_to_the_top_eV": -0.06, "rev-vdW-DF2_prefactor_over_the_top_at_300_°C_per_s": "1.1e+12", "log10_rate_constant_per_s": {"rev-vdW-DF2": [3.4, 4.9, 6.0], "r²SCAN+rVV10": [3.0, 4.6, 5.7], "optB88-vdW": [2.6, 4.3, 5.5], "RPBE": [2.7, 4.4, 5.5], "range": [0.8, 0.6, 0.5], "range_without_RPBE": [0.8, 0.6, 0.5]}}, "backward": {"rev-vdW-DF2_zero_point_change_to_the_top_eV": -0.03, "rev-vdW-DF2_prefactor_over_the_top_at_300_°C_per_s": "3.2e+12", "log10_rate_constant_per_s": {"rev-vdW-DF2": [5.9, 7.0, 7.9], "r²SCAN+rVV10": [5.5, 6.7, 7.6], "optB88-vdW": [5.3, 6.6, 7.5], "RPBE": [5.3, 6.6, 7.5], "range": [0.6, 0.4, 0.4], "range_without_RPBE": [0.6, 0.4, 0.4]}}}, "in_rev-vdW-DF2": {"apart": {"SiHF2*": "Si to 1 Si", "SiF2*": "Si to 2 Si", "H*": "H to 1 Si"}, "along_the_path": {"before": {"eV_against_the_top_on_the_structures_mesh": -0.86, "parting_Si2–H3_Å": 1.49, "bonded": "Si to 1 Si"}, "top": {"eV_against_the_top_on_the_structures_mesh": 0.0, "parting_Si2–H3_Å": 1.77, "bonded": "Si to 1 Ni and 2 Si; H to 1 Si"}, "after": {"eV_against_the_top_on_the_structures_mesh": -0.59, "parting_Si2–H3_Å": 3.35, "bonded": "Si to 1 Ni and 2 Si; H to 1 Si"}}, "at_the_top": {"bonds_to_the_slab_Å": {"Si2–Si(s)": [2.35, 2.8], "Si2–Ni(s)": [2.65], "H3–Si(s)": [1.65]}, "own_bonds_Å": {"F1–Si2": 1.61, "Si2–H3": 1.77, "Si2–F4": 1.6}, "bader_charge_e": -0.47, "bader_charges_e": {"F1": -0.85, "Si2": 1.89, "H3": -0.66, "F4": -0.85}, "work_function_eV": {"clean": 4.74, "with_it": 5.08}, "d_band_centre_of_the_bonded_atoms_when_clean_eV": -2.67, "largest_move_of_a_slab_atom_Å": 0.07, "wavenumbers_cm-1": "133i 56 93 130 159 265 305 621 738 790 857 1429", "structure_Å": "F1 0.00 0.00 2.73; Si2 1.11 -0.60 1.72; H3 1.74 1.04 1.61; F4 2.21 -1.25 2.69; Ni(s) 2.04 -0.76 -0.76; Si(s) 1.98 1.46 0.04; Si(s) 0.04 -1.88 0.06"}}, "run_times": ["a search for a fragment's poses with the learned potential PET-MAD (112 atoms): 694 s on 16 vCPUs (AMD EPYC).", "a search for a step's saddles with the learned potential PET-MAD (112 atoms): 3,432 s on 16 vCPUs (Intel Xeon).", "rev-vdW-DF2 search for a saddle and its ends in our DFT code, with the learned potential PET-MAD choosing the steps (112 atoms): 732 s on 16 vCPUs (AMD EPYC).", "rev-vdW-DF2 relaxation of a slab in our DFT code (108 atoms): 33 s on 16 vCPUs (AMD EPYC).", "rev-vdW-DF2 single point on a slab in our DFT code, with a search for lower electronic states, 3 runs (108 to 112 atoms): 26 to 466 s each on 16 vCPUs (AMD EPYC, Intel Xeon).", "r²SCAN+rVV10 single point on a slab in our DFT code, with a search for lower electronic states, 2 runs (108 to 112 atoms): 128 to 487 s each on 16 vCPUs (AMD EPYC, Intel Xeon).", "optB88-vdW single point on a slab in our DFT code, with a search for lower electronic states, 2 runs (108 to 112 atoms): 47 to 218 s each on 16 vCPUs (AMD EPYC, Intel Xeon).", "RPBE single point on a slab in our DFT code, with a search for lower electronic states, 2 runs (108 to 112 atoms): 45 to 59 s each on 16 vCPUs (AMD EPYC).", "searches for saddles and their ends with a learned potential, and not DFT (112 atoms): 17 s on one shared H100.", "rev-vdW-DF2 force constants of an adsorbate by finite differences in our DFT code (112 atoms): 363 s on 16 vCPUs (AMD EPYC)."]}